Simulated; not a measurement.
{"formula": "ZnFe2O4", "space_group": "Fd-3m", "property": "the gap and the moments in a hybrid functional", "method": {"name": "a hybrid functional, starting from the crystal as relaxed in r²SCAN+U (U = 2.5 eV on Fe)", "program": "dft", "settings": {"hybrid": "B3LYP"}, "run_in": "B3LYP", "as_run": ["The DFT code calculated the crystal as relaxed in r²SCAN+U, with no atom moved and in its magnetic order, in B3LYP, which has 20% exact exchange at every range, with parameters fitted to molecules."], "in_general": "Bands and any moments are made self-consistent in the hybrid from the ground state's magnetic order, with atoms held and without spin–orbit coupling. The less a crystal screens, the more exact exchange it needs. In our tests against 125 nonmagnetic solids' measured gaps, HSE06 was mostly nearer where PBE0 gave under 5 eV, which averaged 0.5 too wide. PBE0 was nearer above. Beyond 6.5 eV both fell short. The DFT code gives the levels and the moments, and our own scripts find the band edges among them."}, "notes": ["The DFT code calculated the crystal as relaxed in r²SCAN+U, with no atom moved and in its magnetic order, in B3LYP, which has 20% exact exchange at every range, with parameters fitted to molecules."], "values": {"band_gap_by_B3LYP_in_eV": 2.75}, "structure": {"origin_choice": 2, "cell": {"a": 8.449}, "sites": [["Zn", "8a", 0.125, 0.125, 0.125], ["Fe", "16d", 0.5, 0.5, 0.5], ["O", "32e", 0.26, 0.26, 0.26]], "relaxed_in": "r²SCAN+U (U = 2.5 eV on Fe)", "starting_structure": "a measured one from the Crystallography Open Database"}, "notes_on_the_results": {"notes": ["Band gap (B3LYP): 2.75 eV, indirect. The least direct gap is 2.77 eV. That is in the zone of the magnetic cell, which is twice as large as the crystal's primitive cell and folds its bands. r²SCAN+U's own gap is 1.89 eV, and its least direct gap is 1.91 eV.", "Moments in B3LYP: Fe 3.99 (4.01 before), O 0.11 to 0.31 (0.10 to 0.28 before) μB, with a net moment of 0.00 μB per formula unit."]}, "run_times": {"this_calculation": ["B3LYP single point with band energies (28 atoms, 32 k-points, bands at 2 k-points, spin-polarised): 4.4 min on 16 vCPUs (AMD EPYC)."]}}